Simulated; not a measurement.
{"formula": "Pb2B2O5", "space_group": "P1", "property": "point defect", "of": {"defect": "interstitial O"}, "method": {"name": "HSE06 supercell at one k-point, with the atoms held where r²SCAN left them after a search in PBEsol, and corrected for its size", "program": "VASP 6.6.1, with our DFT code for the band gap and the permittivities, and pydefect 0.10.1 for the correction"}, "notes": ["Charges from +2 to −2 were calculated, in a supercell of 108 atoms whose images lie 11.7 Å apart. There, at one mean-value k-point, away from Γ, VASP relaxed 18 defect structures with PBEsol, and then, with r²SCAN, the best at each charge that the defect held. A relaxation stops, often at its first step in the second functional, once it is predicted to gain under 4 meV more in the first or 8 meV in the second, and that gain is counted. One that runs out of steps may have up to 50 meV left. The size correction (after Kumagai and Oba) uses a static permittivity of 10.8 to 16.0 by axis.", "Only its likeliest places were calculated, so a lower one may have been missed. Only the nearest neighbours are listed, so longer bonds may be left out.", "In such a compound of Pb, HSE06's gap may be too wide as well as too narrow, and the levels' depths err with it.", "The remaining notes are on the crystal's structure and ground state.", "The gap in r²SCAN is typically 20 to 30% too narrow, by our tests.", "With spin–orbit coupling a gap in r²SCAN is usually too narrow, so it needn't be nearer the real one than the gap without."], "caution": "Some of these results are doubtful; see the notes after them.", "values": {"host_band_gap_eV": 3.76, "stable_charges": null, "transition_levels": [{"charges": "+2/0", "above_valence_band_eV": null, "below_conduction_band_eV": null}, {"charges": "0/-2", "above_valence_band_eV": 1.81, "below_conduction_band_eV": 1.95}]}, "structure": {"cell": {"a": 6.999, "b": 7.243, "c": 7.843, "alpha": 76.39, "beta": 76.63, "gamma": 73.66}, "sites": [["Pb", "1a", 0, 0, 0], ["Pb", "1a", 0.0168, 0.0841, 0.4871], ["Pb", "1a", 0.1926, 0.5564, 0.328], ["Pb", "1a", 0.566, 0.9541, 0.8559], ["Pb", "1a", 0.6642, 0.4707, 0.6621], ["Pb", "1a", 0.7514, 0.4872, 0.1711], ["B", "1a", 0.0431, 0.6396, 0.7983], ["B", "1a", 0.1895, 0.3099, 0.6991], ["B", "1a", 0.2023, 0.3453, 0.0069], ["B", "1a", 0.4906, 0.8596, 0.3942], ["B", "1a", 0.5234, 0.1634, 0.1583], ["B", "1a", 0.53, 0.1572, 0.4825], ["O", "1a", 0.0334, 0.2586, 0.0983], ["O", "1a", 0.0455, 0.1889, 0.7305], ["O", "1a", 0.0782, 0.5215, 0.6735], ["O", "1a", 0.117, 0.562, 0.9557], ["O", "1a", 0.305, 0.266, 0.8427], ["O", "1a", 0.3255, 0.2877, 0.5236], ["O", "1a", 0.3445, 0.3235, 0.1262], ["O", "1a", 0.4699, 0.9702, 0.2272], ["O", "1a", 0.4866, 0.6675, 0.4335], ["O", "1a", 0.5153, 0.9504, 0.5223], ["O", "1a", 0.614, 0.2102, 0.2933], ["O", "1a", 0.6627, 0.1712, 0.5965], ["O", "1a", 0.6709, 0.1463, 0.9938], ["O", "1a", 0.9023, 0.4318, 0.407], ["O", "1a", 0.9314, 0.8271, 0.7695]], "relaxed_in": "r²SCAN", "starting_structure": "a calculated one from the Materials Project"}, "ground_state": {"method": "r²SCAN", "program": "our DFT code", "energy_above_hull_meV_per_atom": 0, "magnetic_order": "none"}, "notes_on_the_results": {"notes": ["VASP then ran HSE06 on six of the defect's structures and on the perfect cell, with the atoms held. Those are the states that were stable in r²SCAN or might become so, and the hybrid hasn't tested any other charge. The valence-band top is the perfect cell's highest level, moved by r²SCAN's step from its k-point to the true top, and the gap of 3.8 eV is HSE06's by our DFT code. These values leave out spin–orbit coupling, which narrows the ground state's gap by 0.14 eV.", "The study in r²SCAN has these doubts. At a charge of +2, but for the move of the valence-band top to HSE06's, holes are bound hardly more deeply than in the perfect crystal, if at all, and may lie on the host. So that charge isn't counted. Whether a charge more positive than 0 is stable isn't known, since that turns on an energy that this method can't give. The hybrid ran only on its structures, so a level beside a charge of +2 isn't settled here either.", "As the Fermi level rises through the gap, the defect's charge seems to go from +2 to 0, then −2. (+2/0) isn't settled, and came out 0.66 eV above the valence-band top and 3.11 eV below the conduction-band bottom. It takes more than one electron at once, but there the charge +1 lies 0.08 eV higher, so near that a negative U isn't shown. (0/−2) lies 1.81 eV above the valence-band top and 1.95 eV below the conduction-band bottom. It takes more than one electron at once, but there the charge −1 lies 0.07 eV higher, so near that a negative U isn't shown.", "Counting from the valence-band top, the study from r²SCAN's energies, in the same gap, has (+2/0) at 0.71 eV; (0/−1) at 1.83 eV; (−1/−2) at 1.85 eV. Not all of that study's levels are settled.", "At a charge of −2, it has 1 B at 1.46 Å. At a charge of 0, it has 2 Pb at 2.02 to 2.42 Å. At a charge of +2, it has 2 Pb at 2.11 Å."], "on_the_method": {"known_error": "This sort of defect wasn't checked systematically, but donors' levels deeper than 0.1 eV were 0.3 eV from measured ones on average, and anion vacancies' 0.5 eV."}}, "run_times": {"this_property": ["Our DFT code, r²SCAN single point (27 atoms, 36 k-points): 12 s on 16 vCPUs (AMD EPYC).", "Our DFT code, HSE06 single point with band energies (27 atoms, 18 k-points, bands at 4 k-points): 3.3 min on 16 vCPUs (AMD EPYC).", "Our DFT code, r²SCAN single point with band energies (27 atoms, 60 k-points, bands at 4 k-points): 17 s on 16 vCPUs (AMD EPYC).", "Our DFT code, r²SCAN DFPT Γ-point phonons, permittivity and Born charges with their ground state (27 atoms, 36 k-points, further k-points of its own for the field's response): 1.8 min on 16 vCPUs (AMD EPYC).", "pydefect, finite-size charge corrections, 33 runs: 2 to 8 s each on 4 vCPUs, summing to 1.8 min.", "Its runs, timed or not, include those on the perfect crystal, and the semilocal search for the defect's structures."]}}